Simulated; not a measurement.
{"formula": "BaVMoO6", "space_group": "C2", "property": "piezoelectric response", "method": {"name": "r²SCAN+U (U = 1 eV on V and 2.7 eV on Mo), from the Berry phases and stresses of strained cells, the Born charges and the vibrations at Γ, at 0 K", "program": "dft", "known_error": "In our tests of r²SCAN on three crystals like wurtzite, d₃₃ was 2 to 20% from the measured one, and a soft crystal's coefficients, or those whose electrons' and atoms' parts largely cancel, can be much further off; none of those tests was on a magnet."}, "notes": ["The remaining notes are on the crystal's structure and ground state.", "r²SCAN+U can choose the wrong magnetic order, or give one to a crystal that really has none.", "A U can give moments to a compound with one d electron that really has none, as it does the metal SrVO₃, and VO₂, whose ions really pair."], "caution": "The crystal's structure or ground state is in some doubt; see the notes after the results.", "structure": {"cell": {"a": 5.072, "b": 9.17, "c": 5.65, "beta": 92.17}, "sites": [["Ba", "2a", 0, 0, 0], ["V", "2b", 0, 0.3418, 0.5], ["Mo", "2b", 0, 0.6654, 0.5], ["O", "4c", 0.109, 0.5036, 0.3135], ["O", "4c", 0.2091, 0.2042, 0.2986], ["O", "4c", 0.2083, 0.7986, 0.3056]], "relaxed_in": "r²SCAN+U (U = 1 eV on V and 2.7 eV on Mo)", "starting_structure": "a calculated one from the Alexandria database"}, "values": {"largest_longitudinal_e_C_per_m2": null, "largest_longitudinal_d_pC_per_N": null, "largest_shear_d_pC_per_N": null, "size_of_hydrostatic_d_pC_per_N": null, "largest_longitudinal_g_mV_m_per_N": null, "largest_thickness_coupling_k2_percent": null, "largest_shear_thickness_coupling_k2_percent": null, "largest_clamped_film_e31f_C_per_m2": null, "largest_harvesting_figure_GPa": null, "e_C_per_m2": null, "d_pC_per_N": null}, "ground_state": {"method": "r²SCAN+U", "program": "dft", "energy_above_hull_meV_per_atom": 91, "magnetic_order": "ferromagnetic", "kind_of_order_is_decided_in_this_method": false}, "notes_on_the_results": {"notes": ["No reliable coefficients were found. A vibration at Γ is imaginary, at 92i cm⁻¹, so in r²SCAN+U the crystal would distort, unless zero-point motion or heat holds it. The response to a strain is given only at a minimum. That vibration's kinetic energy is 48% V, 37% Mo and 13% O. Moving the atoms along the vibration at 92i cm⁻¹ would lower the space group to P1.", "The remaining notes are on the crystal's structure and ground state.", "The magnetic order is undecided, since the lowest states are too close to rank with confidence.", "The gap depends on the order: in r²SCAN+U and on the same k-points, another state, with opposed spins and no net moment, has a gap that is 0.07 eV wider."]}, "run_times": {"this_property": ["r²SCAN+U finite-difference Γ-point phonons with their ground state (9 atoms, 180 k-points, spin-polarised): 6.0 min on 16 vCPUs (Intel Xeon).", "r²SCAN+U single point with Berry-phase polarisation, 28 runs (9 atoms, 448 k-points, spin-polarised): 25 to 80 s each on 16 vCPUs, summing to 24 min.", "HSE06 single point (9 atoms, 60 k-points, spin-polarised): 3.4 min on 16 vCPUs (Intel Xeon).", "HSE06 DFPT permittivity and Born charges with their ground state (9 atoms, 60 k-points, further k-points of its own for the field's response, spin-polarised): 3.1 min on 32 vCPUs (Intel Xeon).", "Together these used 11 vCPU-hours."]}}